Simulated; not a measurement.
{"formula": "Ti2Nb2Rh", "space_group": "I4/mmm", "property": "plasma frequency and Fermi velocity", "method": {"name": "r²SCAN", "program": "The DFT code and BoltzTraP2 26.3.1", "known_error": "In our tests on 28 metals, its plasma frequencies missed the measured ones by 13% in the median and were mostly too high, most of all in the magnets Fe and FeSn, at 1.7 and 2.6 times the measured."}, "notes": ["BoltzTraP2 interpolated the bands from 572 irreducible k-points. The sums over the Fermi surface are at 300 K, without spin–orbit coupling. The plasma frequency is Drude's, unscreened. All electrons are taken to have one mean free path λ, which isn't calculated. Correlations that make electrons heavier are left out."], "values": {"plasma_frequency_eV": 5.27, "rms_fermi_velocity_1e5_m_per_s": 4.41, "resistivity_times_mean_free_path_1e-16_ohm_m2": 8.16, "lowest_plasma_frequency_eV": 3.11, "highest_plasma_frequency_eV": 6.06, "resistivity_times_mean_free_path_along_best_axis_1e-16_ohm_m2": 6.11, "resistivity_times_mean_free_path_along_worst_axis_1e-16_ohm_m2": 24.6}, "structure": {"cell": {"a": 3.166, "c": 16.263}, "sites": [["Ti", "4e", 0, 0, 0.4049], ["Nb", "4e", 0, 0, 0.1994], ["Rh", "2a", 0, 0, 0]], "relaxed_in": "r²SCAN", "starting_structure": "a calculated one from the Alexandria database"}, "ground_state": {"method": "r²SCAN", "program": "dft", "energy_above_hull_meV_per_atom": 35, "magnetic_order": "none"}, "notes_on_the_results": {"notes": ["The plasma frequency is 6.06 eV in the ab plane and 3.11 along c, with a root mean square of 5.27. On their own k-mesh, these sums have 0.89 states per eV and atom at the Fermi level.", "The resistivity times λ is 6.11 × 10⁻¹⁶ Ω m² in the ab plane and 24.6 along c, with a harmonic mean of 8.16."]}, "run_times": {"this_property": ["r²SCAN single point with band energies, 4 runs (5 atoms, 675 k-points): from 11 s (bands at 108 k-points) to 20 s (bands at 320 k-points) on 4 vCPUs (AMD EPYC), summing to 66 s.", "r²SCAN single point with band energies (5 atoms, 675 k-points, bands at 572 k-points): 8 s on 16 vCPUs (AMD EPYC).", "BoltzTraP2, band interpolation and Boltzmann transport, 3 runs (5 atoms, 6 bands): from 5 s (108 irreducible k-points) to 7 s (572 irreducible k-points) on 4 vCPUs (AMD EPYC), summing to 18 s.", "Together these used 7.7 vCPU-minutes."]}}